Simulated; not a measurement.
{"formula": "Hf7ZrO16", "space_group": "I-4m2", "property": "effective masses", "method": {"name": "r²SCAN without spin–orbit coupling or phonons, as the bare bands' conductivity masses, averaged over each edge's carriers at 300 K", "program": "The DFT code and BoltzTraP2 26.3.1", "known_error": "In our tests against HSE06 with spin–orbit coupling, r²SCAN's mean masses were 8% off for the electrons of 12 semiconductors and 13% off for the holes of nine, which were mostly too light."}, "notes": ["A carrier's mass is the harmonic mean over directions.", "The distance to the next band is the least at one k-point, among the states within 0.1 eV of the edge.", "The calculated cell is nearly 8 copies of a smaller one. That folds the bands, so the next band can be the same one, brought from another wavevector.", "The remaining notes are on the crystal's structure and ground state.", "The gap in r²SCAN is typically 20 to 30% too narrow, by our tests."], "structure": {"cell": {"a": 7.16, "c": 10.412}, "sites": [["Hf", "2a", 0, 0, 0], ["Hf", "4f", 0, 0.5, 0.0005], ["Hf", "8h", 0.2501, 0.7501, 0.25], ["Zr", "2b", 0, 0, 0.5], ["O", "8i", 0.2484, 0, 0.152], ["O", "8i", 0.2504, 0, 0.9021], ["O", "8i", 0.2503, 0, 0.6521], ["O", "8i", 0.2515, 0, 0.4013]], "relaxed_in": "r²SCAN", "starting_structure": "an ordered model of a disordered alloy, made by putting other elements into a structure from the Materials Project or the Crystallography Open Database and relaxing it with the learned potential PET-OMat"}, "values": {"electron_mass_mₑ": 1.4, "electron_masses_by_direction_mₑ": {"in the ab plane": 1.1, "along c": 2.6}, "electron_density_of_states_mass_mₑ": 1.8, "effective_density_of_conduction_states_at_300_K_per_cm3": 6.1e+19, "distance_to_the_next_conduction_band_eV": 0.0, "hole_mass_mₑ": 2.0, "hole_masses_by_direction_mₑ": {"in the ab plane": 2.3, "along c": 1.6}, "hole_density_of_states_mass_mₑ": 7.4, "effective_density_of_valence_states_at_300_K_per_cm3": 5.1e+20, "distance_to_the_next_valence_band_eV": 0.0}, "ground_state": {"method": "r²SCAN", "program": "dft", "energy_above_hull_meV_per_atom": 45, "magnetic_order": "none"}, "notes_on_the_results": {"notes": ["Two bands meet at the valence top."]}, "run_times": {"this_property": ["r²SCAN single point with band energies, 6 runs (24 atoms, 75 k-points): from 13 s (bands at 27 k-points) to 66 s (bands at 320 k-points) on 16 vCPUs, summing to 4.2 min.", "BoltzTraP2, band interpolation and Boltzmann transport (24 atoms, 11 bands, 465 irreducible k-points): 23 s on 4 vCPUs (AMD EPYC).", "Together these used 69 vCPU-minutes."]}}